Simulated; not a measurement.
{"formula": "BiCu2Te2", "space_group": "P6_3/mmc", "property": "orbital make-up of the electronic states", "method": {"name": "r²SCAN+rVV10, with Löwdin's projections of the states", "program": "our DFT code", "known_error": "In our tests on 61 crystals, our DFT code and VASP agreed within 0.05 eV on a centre and 1 point on a share nine times in ten, but another choice of orbitals often changes a share by 10 to 60% of itself, and typically moves a centre by 0.1 eV, or by 0.3 for an early metal's d and 0.7 for a metal's p."}, "notes": ["Our DFT code projects the states on free atoms' orbitals, made orthogonal by Löwdin's method, and our own script averages over energy, so counts and shares are approximate.", "A shell's centre is the mean energy of the middle 80% of its filled states, over all its element's atoms, and its marks are the means around their 10% and 90% points. Its count includes its share of the bonds, so a formally empty shell has one too.", "Energies are from the Fermi level, and states are counted down to −12 eV, or −17 for Bi 6s, Bi 6p, Te 5s and Te 5p. A shell may have gaps between its marks, so its centre is a mean and needn't be a level. Weight in a distant band can pull a mark far out, and the centre too.", "Densities of states are of both spins, and are converged to about 5%, except beside narrow peaks and in dips. Those at the Fermi level are averaged over about 0.1 eV, so beside a steep edge they take in its tail.", "The rest of the states lies in shells that aren't named, such as most elements' outer s, or in no orbital, as between the atoms. Most metals' empty p shells aren't projected on, so their neighbours' counts and shares take in part of that weight.", "These states are calculated without spin–orbit coupling, which would split Bi 6p and Te 5p."], "structure": {"cell": {"a": 4.184, "c": 15.713}, "sites": [["Bi", "2c", "1/3", "2/3", 0.25], ["Cu", "4e", 0, 0, 0.1562], ["Te", "4f", "1/3", "2/3", 0.5923]], "relaxed_in": "r²SCAN+rVV10", "starting_structure": "a calculated one from the Alexandria database"}, "values": {"filled_shells": {"Bi 6s": {"electrons_per_atom": 1.9, "centre_eV": -11.13, "lower_mark_eV": -13.0, "upper_mark_eV": -4.5}, "Bi 6p": {"electrons_per_atom": 3.1, "centre_eV": -3.91, "lower_mark_eV": null, "upper_mark_eV": -1.2}, "Cu 3d": {"electrons_per_atom": 9.7, "centre_eV": -3.26, "lower_mark_eV": -4.2, "upper_mark_eV": -2.2}, "Te 5s": {"electrons_per_atom": 1.9, "centre_eV": -11.28, "lower_mark_eV": -12.5, "upper_mark_eV": -6.9}, "Te 5p": {"electrons_per_atom": 4.4, "centre_eV": -2.88, "lower_mark_eV": -5.4, "upper_mark_eV": -0.6}}, "states_at_the_fermi_level_per_eV_per_atom": 0.32, "mean_states_per_eV_per_atom_in_ranges_from_the_fermi_level": {"−1.5 to 0 eV": 0.54, "−0.3 to 0 eV": 0.42, "0 to 0.3 eV": 0.27, "0 to 1.5 eV": 0.31}, "shares_at_the_fermi_level_percent": {"Te 5p": 60, "Bi 6p": 14, "Cu 3d": 14, "Bi 6s": 1, "Te 5s": 1, "the rest": 9}, "states_at_the_fermi_level_per_eV_per_atom_of_its_element": {"Bi 6s": 0.02, "Bi 6p": 0.23, "Cu 3d": 0.11, "Te 5s": 0.009, "Te 5p": 0.48}}, "ground_state": {"method": "r²SCAN+rVV10", "program": "our DFT code", "energy_above_hull_meV_per_atom": 96, "magnetic_order": "none"}, "notes_on_the_results": {"notes": ["Part of Bi 6p lies far down, among the s bands, which pull its lower mark down to −7.2 eV, so that isn't given as a value.", "Within 1.5 eV of the Fermi level the density of states, per eV and atom and averaged over about 0.1 eV, is highest (0.76) at the upper end of that range. Within 1.5 eV of the Fermi level it is lowest (0.16) at +0.65 eV."]}, "run_times": {"this_property": ["Our DFT code, r²SCAN+rVV10 single point with density of states (10 atoms, 300 k-points, 1,620-point k-mesh for the density of states): 30 s on 16 vCPUs (Intel Xeon)."]}}